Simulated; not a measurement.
{"formula": "NiPt6Cu", "space_group": "C2/m", "property": "magnetic ground state among collinear orders", "method": {"name": "r²SCAN", "program": "dft", "known_error": "On metals of V to Ni other than oxides and halides in our tests, it told rightly whether a magnet has a net moment or is an antiferromagnet in 82 of 96, made strong magnets' net moments 14% too large on average, and gave moments to 13 of 22 that have no magnetic order. Its competing phases and elements may have used any of our builds. Put on one zero, their energies agreed within 0.13 meV per atom in nine of ten, but about one magnetic run in fifty ended in another state."}, "notes": ["The moments are spins alone, and a site's is that within a sphere whose radius is about 0.4 of its atom's shortest bond.", "A label such as Pt1 counts that element's sites, in the structure's order.", "The values with spin–orbit coupling rest on a further run, with no atom moved and the spins started along c. All the others leave it out.", "Moments that are too large can reverse the polarisation's sign, as they do in iron.", "In our tests r²SCAN made most magnetic metals' net moments too large, a few by over half. A weak moment can be several times too large, and even a large one may not be real."], "caution": "Some of these results are doubtful; see the notes after them.", "structure": {"cell": {"a": 8.639, "b": 3.874, "c": 7.686, "beta": 116.26}, "sites": [["Ni", "2a", 0, 0, 0], ["Pt", "4i", 0.2501, 0, 0.3755], ["Pt", "4i", 0.2443, 0, 0.8732], ["Pt", "4i", 0.4982, 0, 0.7544], ["Cu", "2c", 0, 0, 0.5]], "relaxed_in": "r²SCAN", "starting_structure": "a calculated one from the Alexandria database"}, "values": {"magnetic_order": "ferromagnetic", "kind_of_order_is_decided_in_this_method": true, "net_moment_μB_per_formula_unit": 2.79, "magnetisation_T": 0.28, "site_moments_μB": {"Ni": 1.04, "Pt1": 0.27, "Pt2": 0.29, "Pt3": 0.37}, "spin_polarisation_at_fermi_level_percent": -26, "with_spin_orbit": {"sizes_of_spin_moments_μB": {"Ni": 1.0, "Pt": 0.21}, "net_spin_moment_μB_per_formula_unit": 2.19}, "without_it_on_the_same_k_points": {"sizes_of_spin_moments_μB": {"Ni": 1.05, "Pt": {"from": 0.27, "to": 0.37}}, "net_spin_moment_μB_per_formula_unit": 2.84}, "list_of_orders": [{"order": "parallel spins", "energy_meV_per_magnetic_atom": 0}, {"order": "spins opposed in none of the Ni–Ni pairs at 3.87 Å, half of the Pt3–Pt3 pairs at 3.92 Å and none of the Ni–Ni pairs at 4.73 Å", "energy_meV_per_magnetic_atom": 12.9}, {"order": "spins opposed in none of the Ni–Ni pairs at 3.87 Å, all of the Pt3–Pt3 pairs at 3.92 Å and none of the Ni–Ni pairs at 4.73 Å (0.2 μB on Pt)", "energy_meV_per_magnetic_atom": 28}]}, "ground_state": {"method": "r²SCAN", "program": "dft", "energy_above_hull_meV_per_atom": 43}, "notes_on_the_results": {"notes": ["By their coarse meshes of k-points, the list's energies can be several meV off.", "The polarisation is averaged over about 0.1 eV, and is negative since it favours the minority spin.", "This is the lowest state found from ten collinear starts. The list's distances and energies, per Ni, are from rougher runs with fewer k-points, on the structure relaxed from parallel spins. With the full k-points, and relaxed only where that promised a gain, the best other state of short period (spins opposed in none of the Ni–Ni pairs at 3.87 Å, all of Pt3–Pt3 at 3.92 Å and none of Ni–Ni at 4.73 Å) lies 30 meV per Ni higher. An order that turns over less often, as with two layers up and two down, or unevenly, as with one spin in four, lies closer to parallel spins, at +15.9 meV per Ni with the full k-points, but isn't counted as the best other state. The list leaves out further states, from +38 up."]}}